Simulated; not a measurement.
{"formula": "AgI", "space_group": "P6_3mc", "property": "relaxed structure and ground state", "method": {"name": "r²SCAN+rVV10", "program": "dft", "spin_orbit_shift_from": {"band gap": "r²SCAN+rVV10+SOC", "formation energy": "r²SCAN+rVV10+SOC"}, "in_general": "The crystal is relaxed with density functional theory in a plane-wave PAW code, using r²SCAN+rVV10, with spin. That is r²SCAN, a meta-GGA functional, with the nonlocal rVV10 term for dispersion forces. DFT starts from a learned potential's guess (PET-MAD or PET-OMat) where that lies near the starting structure, and from the starting structure too where the guess goes far. A few collinear magnetic orders are tried wherever a moment survives, and the relaxation keeps the starting symmetry unless such an order lowers it. All this is at 0 K, for perfectly ordered crystals, without zero-point energy, spin–orbit coupling or a Hubbard U."}, "structure": {"cell": {"a": 4.605, "c": 7.538}, "sites": [["Ag", "2b", "1/3", "2/3", 0], ["I", "2b", "1/3", "2/3", 0.3742]], "relaxed_in": "r²SCAN+rVV10", "starting_structure": "a measured one from the Crystallography Open Database", "before_relaxation": {"space_group": "P6_3mc", "cell": {"a": 4.59, "c": 7.52}, "sites": [["Ag", "2b", "1/3", "2/3", 0], ["I", "2b", "1/3", "2/3", 0.37]]}}, "values": {"volume_Å3_per_atom": 34.61, "density_g_per_cm3": 5.63, "formation_energy_eV_per_atom": -0.247, "cohesive_energy_eV_per_atom": 2.56, "band_gap_eV": 1.79, "least_direct_gap_eV": 1.79, "formation_energy_with_spin_orbit_eV_per_atom": -0.232, "band_gap_with_spin_orbit_eV": 1.57, "magnetic_order": "none"}, "measured": ["Measured at an unlisted temperature: a = 4.590 Å and c = 7.520 Å (Helmholz, The Journal of Chemical Physics, 1935; COD 1011025). Cells that old were often given in kX units, and so may be 0.2% too short. The relaxed volume is 0.9% larger. In the measured cell, the relaxed fractional coordinates put every atom within 0.02 Å of its measured place."], "notes_on_the_results": {"notes": ["Relaxed AgI: space group P6_3mc, 4 atoms in the primitive cell, 34.61 Å³ per atom, 5.63 g/cm³", "Neighbours: Ag has 4 I at 2.82 Å [AgI₄ tetrahedron]. I has 4 Ag at 2.82 Å.", "Formation energy: −0.247 eV per atom, from fcc Ag (space group Fm-3m) and solid I₂ (space group Cmce).", "Magnetism: no moments survive from a start with parallel spins.", "Band gap (r²SCAN+rVV10): 1.79 eV, direct, at Γ.", "Band gap in r²SCAN+rVV10, with spin–orbit coupling: 1.57 eV, against 1.79 eV without it. With it the gap is direct, or nearly so.", "In r²SCAN+rVV10 the coupling raises the formation energy by 0.015 eV per atom, to −0.232."]}, "run_times": {"this_calculation": ["The learned potential PET-MAD, first guess at the structure, which DFT may not use (4 atoms): 11 s on 4 vCPUs (AMD EPYC).", "r²SCAN+rVV10 single point, 3 runs (4 atoms): from 6 s (75 k-points) to 11 s (320 k-points) on 4 vCPUs (Intel Xeon), summing to 27 s.", "r²SCAN+rVV10 relaxation (4 atoms, 75 k-points, 9 steps): 53 s on 4 vCPUs (Intel Xeon).", "r²SCAN+rVV10 single point with band energies, 2 runs (4 atoms, 75 k-points): 4 s (bands at 3 k-points) and 9 s (bands at 60 k-points) on 4 vCPUs.", "r²SCAN+rVV10+SOC single point with band energies (4 atoms, 75 k-points, bands at 7 k-points): 41 s on 4 vCPUs (Intel Xeon Platinum 8259CL).", "r²SCAN+rVV10+SOC single point with band energies (4 atoms, 75 k-points, with a search for the band edges over many further k-points): 20 s on 16 vCPUs (AMD EPYC).", "Together these used 15 vCPU-minutes."]}}